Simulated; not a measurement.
{"formula": "Cs4PbGe3Cl12", "space_group": "Im-3m", "property": "relaxed structure and formation energy", "method": {"name": "r²SCAN+rVV10", "program": "our DFT code"}, "notes": ["A learned potential took the relaxation's first steps, and DFT finished it. No distortion of lower symmetry was looked for, except any that an order of spins or orbitals brings, so the crystal may be unstable against one.", "The values with spin–orbit coupling rest on a further run, with no atom moved. All the others leave it out. In our tests on six compounds, our DFT code and VASP differed by 0.01 eV per atom on average in the coupling's effect on the formation energy.", "The hull is built from a list of measured and predicted phases of these elements, in the same method. Most of those were relaxed by a learned potential and then loosely by DFT, which in a few left the potential's cell as it was.", "Without spin–orbit coupling, which lowers free atoms of Tl, Pb, Bi and Po, the cohesive energy is too high.", "A label such as Cl1 counts that element's sites, in the structure's order.", "The formation energy is relative to bcc Cs, fcc Pb, diamond Ge and Cl₂ molecules.", "Our list of phases has no other structure of this formula, so none was compared.", "Without spin–orbit coupling, the gap in r²SCAN+rVV10 of a compound of Pb, Bi or Po can be far wider than the real one, as it is in PbTe and Bi₂Te₃.", "With spin–orbit coupling a gap in r²SCAN+rVV10 is usually too narrow, so it needn't be nearer the real one than the gap without."], "caution": "Some of these results are doubtful; see the notes after them.", "structure": {"cell": {"a": 10.671}, "sites": [["Cs", "8c", 0.25, 0.25, 0.25], ["Pb", "2a", 0, 0, 0], ["Ge", "6b", 0, 0.5, 0.5], ["Cl", "12d", 0.25, 0, 0.5], ["Cl", "12e", 0.2603, 0, 0]], "relaxed_in": "r²SCAN+rVV10", "before_relaxation": {"source": "a calculated one from the Alexandria database", "space_group": "Im-3m", "cell": {"a": 10.881}, "sites": [["Cs", "8c", 0.25, 0.25, 0.25], ["Pb", "2a", 0, 0, 0], ["Ge", "6b", 0, 0.5, 0.5], ["Cl", "12d", 0.25, 0, 0.5], ["Cl", "12e", 0.2603, 0, 0]]}}, "values": {"formation_energy_eV_per_atom": -1.63, "energy_above_hull_meV_per_atom": 28, "cohesive_energy_eV_per_atom": 3.34, "band_gap_eV": 1.19, "density_g_per_cm3": 3.78, "volume_Å3_per_atom": 30.38, "magnetic_order": "none", "formation_energy_with_spin_orbit_eV_per_atom": -1.615, "band_gap_with_spin_orbit_eV": 0.73, "dimensions_of_bonding": 3, "is_polar": false, "nearest_neighbours_Å": {"Ge–Cl": 2.56, "Pb–Cl": 2.78, "Cs–Cl": 3.77}, "neighbours": {"Cs": "12 Cl at 3.77 Å [CsCl₁₂ cuboctahedron]", "Pb": "6 Cl at 2.78 Å [PbCl₆ octahedron]", "Ge": "6 Cl (2 at 2.56 and 4 at 2.67 Å) [GeCl₆ octahedron]", "Cl1": "2 Ge at 2.67 Å (180° apart) and 4 Cs at 3.77 Å", "Cl2": "1 Ge at 2.56 Å, 1 Pb at 2.78 Å (Ge–Cl–Pb 180°) and 4 Cs at 3.77 Å"}, "lowest_mixture_of_other_formulas": [{"formula": "CsGeCl3", "space_group": "R3m", "share_of_atoms": 0.75, "formation_energy_eV_per_atom": -1.599, "structure_is_from": "the Materials Project"}, {"formula": "CsPb2Cl5", "space_group": "I4/mcm", "share_of_atoms": 0.171, "formation_energy_eV_per_atom": -1.71, "structure_is_from": "the Materials Project"}, {"formula": "Cs4PbCl6", "space_group": "R-3c", "share_of_atoms": 0.079, "formation_energy_eV_per_atom": -2.113, "structure_is_from": "the Materials Project"}], "energy_above_that_mixture_meV_per_atom": 28}, "notes_on_the_results": {"notes": ["Through its 6 Cl, Pb shares corners with 6 Ge. Through its 6 Cl, Ge shares corners with 2 Pb and 4 Ge (Ge–Cl–Ge 180°). That count leaves out Cs.", "No moments survive from a start with parallel spins.", "Whether the band gap is direct is left open, since the calculated cell is nearly 4 copies of a smaller one, whose bands it folds together."], "on_the_method": {"known_error": "On compounds with a large volume per atom in our tests, it missed measured formation enthalpies by 0.06 eV per atom and volumes by 1.7% on average. Its competing phases and elements may have used any of our builds. Put on one zero, their energies agreed within 0.13 meV per atom in nine of ten, but about one magnetic run in fifty ended in another state."}}, "run_times": {"relaxation_and_ground_state": ["The learned potential PET-MAD, first guess at the structure, which DFT may not use (20 atoms): 10 s on 4 vCPUs (Intel Xeon).", "Our DFT code, r²SCAN+rVV10 single point, 3 runs (20 atoms): from 16 s (3×3×3 k-mesh) to 20 s (3×3×3 k-mesh, spin-polarised) on 4 vCPUs (Intel Xeon), summing to 53 s.", "Our DFT code, r²SCAN+rVV10 relaxation (20 atoms, 3×3×3 k-mesh, 5 steps): 19 s on 16 vCPUs (Intel Xeon).", "Our DFT code, r²SCAN+rVV10 single point with band energies, 2 runs (20 atoms, 3×3×3 k-mesh): 11 s (bands at 11 k-points) and 13 s (bands at 22 k-points) on 16 vCPUs (Intel Xeon).", "Our DFT code, r²SCAN+rVV10+SOC single point with band energies, 2 runs (20 atoms, 3×3×3 k-mesh): 18 s (with a search for the band edges over many further k-points) and 24 s (bands at 6 k-points) on 16 vCPUs (Intel Xeon).", "Together these used 27 vCPU-minutes."]}}